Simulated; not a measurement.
{"formula": "Ga2SeS2", "space_group": "Imm2", "property": "refractive index and optical absorption", "method": {"name": "r²SCAN by independent particles, moved to HSE06's gap, without excitons, local fields, phonons or spin–orbit coupling", "program": "dft", "known_error": "In our tests on 54 crystals with direct gaps over 1.2 eV, it missed the refractive index measured below the gap by 3% on average, while Abbe numbers were about a quarter too high, and absorption near the edge was often only half the measured."}, "notes": ["The onsets share the error of HSE06's gap. In our tests on 150 semiconductors to which it gave 1 to 4 eV, HSE06 missed the measured gap by 0.3 eV on average, and was up to about 1 eV too narrow in ionic ones.", "The remaining notes are on the crystal's structure and ground state.", "The gap in r²SCAN is typically 20 to 30% too narrow, by our tests."], "caution": "Some of these results are doubtful; see the notes after them.", "structure": {"cell": {"a": 3.703, "b": 11.458, "c": 5.411}, "sites": [["Ga", "4d", 0, 0.1619, 0], ["Se", "2a", 0, 0, 0.2591], ["S", "4d", 0, 0.3308, 0.2391]], "relaxed_in": "r²SCAN", "starting_structure": "a calculated one, made by putting other elements into a structure from the Materials Project or the Crystallography Open Database and relaxing it with the learned potential PET-OMat"}, "values": {"refractive_index_at_long_wavelengths": 2.43, "electronic_permittivity": 5.91, "refractive_index_at_589_nm": 2.58, "refractive_index_at_589_nm_by_polarisation": {"along a": 2.53, "along b": 2.61, "along c": 2.61}, "birefringence_at_long_wavelengths": 0.1, "birefringence_at_589_nm": 0.087, "abbe_number": null, "onset_of_direct_absorption_at_1_per_μm_eV": 2.2, "onset_above_band_gap_eV": 0.54, "onset_of_direct_absorption_at_10_per_μm_eV": 3.94, "direct_absorption_at_589_nm_per_μm": 0.83, "efficiency_of_an_ideal_solar_cell_0.5_μm_thick_by_direct_absorption_percent": 15.0}, "ground_state": {"method": "r²SCAN", "program": "dft", "energy_above_hull_meV_per_atom": 15, "magnetic_order": "none"}, "notes_on_the_results": {"notes": ["Every transition is moved up by 0.54 eV, which makes the least direct gap 1.81 eV, as in HSE06. The band gap in HSE06 is 1.66 eV, and without phonons nothing is absorbed between the two.", "The transition across r²SCAN's least direct gap, at Γ, is weak: its Kane energy 2|p|²/m is 0.70 eV, as a mean over polarisations (2.1 along a, 0.00 along b and 0.00 along c). The first transition at that point whose mean Kane energy is 1 eV or more lies 1.41 eV higher.", "Direct absorption that is under 1 per μm, but can still matter in a thick piece, begins at the least direct gap of 1.81 eV.", "Some polarisation reaches 1 per μm at 1.85 eV, and at 3.29 eV all of them do, a spread of 1.44 eV. By axis, it is first reached at 1.85 eV along a, 3.29 eV along b and 2.77 eV along c. In between, the strongest absorption falls back to 1.8 per μm, at 3.16 eV.", "Up to 9 eV, the mean ε₂, smoothed by 0.1 eV, has peaks of 10 at 5.3 eV and 9.9 at 6.6 eV.", "Light of 589 nm lies above the direct gap, so the index there is the real part of a complex one, which we haven't tested and which can change fast with the wavelength. The mean index rises by 0.0541 from 656 to 486 nm, for an Abbe number of 29.3, which doesn't count, since the crystal absorbs at or near those wavelengths.", "Sunlight (AM1.5G) offers 23.9 mA/cm² above the band gap of 1.66 eV, of which a film 500 nm thick on a mirror, with no reflection at its front, absorbs 12.1 by direct transitions. With only the radiative loss of a perfect absorber with that gap, a film's efficiency would be 15.0%.", "The remaining notes are on the crystal's structure and ground state.", "The crystal lies 15 meV per atom above another structure of this formula, one built by analogy with a form of Ga₂TeS₂, in space group I4_1md."]}, "run_times": {"this_property": ["HSE06 single point with band energies (5 atoms, 135 k-points, bands at 4 k-points): 21 s on 16 vCPUs (Intel Xeon).", "r²SCAN single point with independent-particle optics (5 atoms, 135 k-points, 50 bands, k·p interpolation between the k-points): 27 s on 4 vCPUs (AMD EPYC).", "r²SCAN single point with independent-particle optics (5 atoms, 135 k-points, 1 k-point for the optics, 9 empty bands): 11 s on 4 vCPUs (AMD EPYC).", "Together these used 8.1 vCPU-minutes."]}}